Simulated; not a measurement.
{"formula": "Tl2NdPmSe4", "space_group": "P2/m", "property": "refractive index and optical absorption", "method": {"name": "r²SCAN+rVV10 by independent particles, moved to HSE06's gap, without excitons, local fields, phonons or spin–orbit coupling", "program": "our DFT code", "known_error": "We have no test with 4f electrons held in the core, and in our tests on 54 other crystals with direct gaps over 1.2 eV, it missed the refractive index measured below the gap by 3% on average."}, "notes": ["If p, d or f levels of Tl form a band edge, spin–orbit coupling mixes them, which can brighten a weak or forbidden transition, though not one that parity forbids, and can shrink the spread between polarisations. The 4f electrons of Nd and Pm are held in the core, so every transition from or to them is missing, and the real crystal can absorb light below these onsets.", "The onsets share the error of HSE06's gap. In our tests on six semiconductors with 4f electrons in the core, HSE06's gap was narrower than the measured one, mostly an edge of absorption, by 0.35 eV on average and by up to 0.6.", "Coordinates of k are in the reciprocal axes of the conventional cell.", "The remaining notes are on the crystal's structure and ground state.", "Nd and Pm are calculated as trivalent, with their 4f electrons held in the core, so those moments and levels are left out. Their PAW files are pslibrary's, regenerated with an added f projector that was set by agreement with VASP.", "The gap in r²SCAN+rVV10 is typically 20 to 30% too narrow, by our tests.", "The ground state's values with spin–orbit coupling are our DFT code's without it, plus the changes that VASP finds in r²SCAN, since our DFT code can't add it with our PAW files that hold 4f electrons in the core."], "values": {"refractive_index_at_long_wavelengths": 2.73, "electronic_permittivity": 7.47, "refractive_index_at_589_nm": 3.0, "refractive_index_at_589_nm_by_polarisation": {"along b": 2.98, "along a": 2.99, "perpendicular to the ab plane": 3.04}, "birefringence_at_long_wavelengths": 0.043, "birefringence_at_589_nm": 0.055, "abbe_number": null, "onset_of_direct_absorption_at_1_per_μm_eV": 2.65, "onset_above_band_gap_eV": 1.02, "onset_of_direct_absorption_at_10_per_μm_eV": 3.42, "direct_absorption_at_589_nm_per_μm": 0, "efficiency_of_an_ideal_solar_cell_0.5_μm_thick_by_direct_absorption_percent": 5.4}, "structure": {"cell": {"a": 7.381, "b": 4.261, "c": 8.054, "beta": 107.78}, "sites": [["Tl", "1a", 0, 0, 0], ["Tl", "1e", 0.5, 0.5, 0], ["Nd", "1f", 0, 0.5, 0.5], ["Pm", "1g", 0.5, 0, 0.5], ["Se", "2m", 0.2393, 0, 0.7132], ["Se", "2n", 0.2641, 0.5, 0.2876]], "relaxed_in": "r²SCAN+rVV10", "starting_structure": "a calculated one from the Alexandria database"}, "ground_state": {"method": "r²SCAN+rVV10", "program": "our DFT code", "energy_above_hull_meV_per_atom": 0, "magnetic_order_without_4f_moments": "none"}, "notes_on_the_results": {"notes": ["Every transition is moved up by 0.33 eV, which makes the least direct gap 1.75 eV, as in HSE06. The band gap in HSE06 is 1.63 eV, and without phonons nothing is absorbed between the two.", "The transition across r²SCAN+rVV10's least direct gap, at the zone-boundary point k = (0, 0, 0.5), is forbidden or nearly so: its Kane energy 2|p|²/m is under 0.01 eV. The first transition at that point whose mean Kane energy is 1 eV or more lies 1.66 eV higher.", "Direct absorption that is under 1 per μm, but can still matter in a thick piece, begins at the least direct gap of 1.75 eV.", "Some polarisation reaches 1 per μm at 2.61 eV, and at 2.75 eV all of them do, a spread of 0.13 eV. The first polarisation lies perpendicular to the ab plane and the last along b, 90° apart.", "Up to 9 eV, the mean ε₂, smoothed by 0.1 eV, has peaks of 13 at 3.8 eV, 15 at 5.0 eV and 3.3 at 8.2 eV.", "The mean index rises by 0.2810 from 656 to 486 nm, for an Abbe number of 7.1, which doesn't count, since the crystal absorbs at or near those wavelengths.", "Sunlight (AM1.5G) offers 24.6 mA/cm² above the band gap of 1.63 eV, of which a film 500 nm thick on a mirror, with no reflection at its front, absorbs 4.6 by direct transitions. With only the radiative loss of a perfect absorber with that gap, a film's efficiency would be 5.4%."]}, "run_times": {"this_property": ["Our DFT code, HSE06 single point with band energies (8 atoms, 72 k-points, bands at 4 k-points): 3.3 min on 16 vCPUs (Intel Xeon).", "Our DFT code, r²SCAN+rVV10 single point with independent-particle optics (8 atoms, 72 k-points, 36-point k-mesh for the optics, 109 bands, k·p interpolation between the k-points): 2.0 min on 4 vCPUs (Intel Xeon).", "Our DFT code, r²SCAN+rVV10 single point with independent-particle optics (8 atoms, 72 k-points, 1 k-point for the optics, 24 empty bands): 56 s on 4 vCPUs (Intel Xeon).", "Together these used 64 vCPU-minutes."]}}